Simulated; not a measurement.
{"material": "amorphous TiO₂", "defect": "Ce in place of Ti", "method": "These results are calculated by density functional theory, in the hybrid HSE06 unless a key names another functional. The film is modelled by 6 periodic cells, with no surface, which were chosen from 8 for a low energy and a wide gap. First the learned potential PET-MAD-S 1.6 quenched them from the melt at about 50 K/ps, with springs to keep hot anions from pairing. r²SCAN then aged each by keeping whichever of over 100 local disturbances lowered it, and r²SCAN+rVV10 relaxed it to zero stress. Plain r²SCAN then relaxed its atoms once more. Each site is a random Ti atom of a cell. The film only relaxes about the defect, and isn't melted or annealed with it, so an impurity that was there during growth may be bonded otherwise. Our plane-wave PAW DFT code relaxed each charge at fixed volume and spin, first in r²SCAN (500 eV) from distorted starts and from the neighbouring charges' structures, and then in HSE06 (450 eV) from the best of those, at Γ. Spin–orbit coupling and zero-point motion are left out. Charged cells have Kumagai and Oba's correction, and vertical levels that of Gake et al., both in our own code, with the film's dielectric constants from perturbation theory in r²SCAN, at Γ in one to three of its cells.", "known_error": "In our tests, mostly on vacancies, H and main-group guests in oxides and nitrides, a site's thermodynamic level in HSE06 moved by 0.05 eV in VASP at the same structures (root mean square), by 0.2 in a cell four times as large, and by 0.2 with 60% more starts, which moved a mean of six sites by 0.1. Most hardly moved, and a few by 1 eV or more. Those starts moved HSE06's vertical levels by 0.4 eV, and formation energies in both HSE06 and r²SCAN by 0.2, apart from two sites in Si₃N₄. Where we compared them, HSE06's gaps of such cells lay from about 1.5 eV under measured ones (SiO₂ and AlN) to about 1 over (Nb₂O₅), so whether a level near an edge is in a real film's gap isn't settled.", "check_against_measurements": "In HSE06, eleven vertical levels in amorphous oxides were 0.9 eV from measured absorption, photoemission and detrapping energies (root mean square), which misses our bar of 0.6, though an absorption also has the attraction that these leave out. The error in a change was 1.2 eV, against 2.1 for predicting none. HSE06's thermodynamic levels in two silicate glasses failed against redox potentials in melts: under 80% of pairs were in order, and changes were worse than predicting none. A melt compensates each charge and these cells don't, and the errors follow the defect's charge, by about 1 eV for each unit.", "definitions": "A level is the Fermi level at which two relaxed charges are equal in energy, whatever barrier lies between them. A vertical level keeps the atoms of its first charge, and has no attraction between electron and hole. Each method's edges are its own highest filled and lowest empty levels of the same cell with nothing added. They can be tail states, and they and the film's own traps can lie on the miscoordinated atoms that a fast quench leaves. U is the level at which a charge gains an electron less that at which it loses one. It is given only at sites where every carrier is on or beside the defect, and the spin on the Ce changes in both steps with no bond between anions made or broken, so its mean needn't be the difference of the mean levels. A carrier counts as spread if under about half of it lies in a sphere of 15 atoms' volume. So small a cell can't hold a shallow, hydrogen-like state. A state with no unpaired electron is spin-restricted. Each method has its own state of each charge, which is the lowest that it found, except that one with a spread carrier has to be 0.7 eV lower to count, and one with a carrier trapped elsewhere 0.5 eV. Charges that weren't tried can be lower, as the film itself can trap further carriers. A bond is any contact within 0.45 Å of the covalent radii's sum that no third atom bridges at over 80°. Formation energies have the Fermi level at the method's own valence edge, and exchange atoms with fcc Ce and ω-Ti. They leave out what the glass itself gained, where undoing the defect shows a gain. If the Ce held all the change, its formal valence would be the charge plus 4.", "charges_tried": ["+1", "0", "−1"], "sites": 6, "levels": [{"charges": "+1/0", "above_valence_edge_in_hse06_ev": {"mean": 1.03, "standard_deviation": 0.16, "sites": 6}, "below_conduction_edge_in_hse06_ev": {"mean": 3.22, "standard_deviation": 0.17, "sites": 6}, "above_valence_edge_by_site_in_hse06_ev": [1.18, 0.96, 0.92, 1.18, 0.79, 1.12], "above_valence_edge_where_all_carriers_are_on_or_beside_the_defect_in_hse06_ev": {"mean": 0.96, "standard_deviation": 0.16, "sites": 4}, "above_valence_edge_in_r2scan_ev": {"mean": 0.35, "standard_deviation": 0.15, "sites": 6}, "notes_on_hse06": ["At 4 of the 6 sites the spin changes on the atoms beside the Ce, and hardly on the Ce itself.", "At 2 of the 6 sites a carrier lies mainly on the film's atoms beyond the defect's first neighbours at charge +1, in a trap that the film has anyway or that the defect made."]}, {"charges": "0/−1", "above_valence_edge_in_hse06_ev": {"mean": 3.03, "standard_deviation": 0.21, "sites": 6}, "below_conduction_edge_in_hse06_ev": {"mean": 1.21, "standard_deviation": 0.21, "sites": 6}, "above_valence_edge_by_site_in_hse06_ev": [2.86, 3.15, 2.91, 3.38, 2.87, 3.01], "above_valence_edge_in_r2scan_ev": {"mean": 2.51, "standard_deviation": 0.12, "sites": 6}}], "vertical_levels": [{"from_charge": "+1", "to_charge": "0", "above_valence_edge_in_hse06_ev": {"mean": 2.45, "standard_deviation": 0.11, "sites": 4}, "below_conduction_edge_in_hse06_ev": {"mean": 1.8, "standard_deviation": 0.11, "sites": 4}, "above_valence_edge_by_site_in_hse06_ev": [null, 2.46, 2.36, 2.59, 2.38, null], "notes_on_hse06": ["At 2 of the 6 sites there is no value, as a carrier lay away from the defect, the orbital nearest the gap wasn't the defect's, the changed state wasn't found on it, or a calculation failed. The mean leaves such sites out."]}, {"from_charge": "0", "to_charge": "−1", "above_valence_edge_in_hse06_ev": {"mean": 4.07, "standard_deviation": 0.16, "sites": 6}, "below_conduction_edge_in_hse06_ev": {"mean": 0.17, "standard_deviation": 0.18, "sites": 6}, "above_valence_edge_by_site_in_hse06_ev": [3.8, 4.05, 4.08, 4.3, 4.12, 4.11], "notes_on_hse06": ["At 1 of the 6 sites it lies within the conduction band."]}, {"from_charge": "−1", "to_charge": "0", "above_valence_edge_in_hse06_ev": {"mean": 1.96, "standard_deviation": 0.25, "sites": 6}, "below_conduction_edge_in_hse06_ev": {"mean": 2.28, "standard_deviation": 0.25, "sites": 6}, "above_valence_edge_by_site_in_hse06_ev": [1.92, 2.2, 1.74, 2.32, 1.69, 1.89]}], "states_in_hse06": [{"charge": "+1", "sites_by_where_its_carriers_lie": {"on or beside the defect": 4, "some trapped elsewhere in the film": 2}, "sites_where_it_is_the_lowest_of_the_charges_tried_somewhere_in_the_gap": 6, "sites_by_unpaired_electrons": {"1": 6}, "sites_by_element_with_most_spin": {"O": 6}, "the_guests_spin_and_bonds_are_of": "the 4 of these sites with no carrier elsewhere", "spin_on_the_added_Ce_where_the_state_has_unpaired_electrons": {"mean": -0.01, "standard_deviation": 0.01, "sites": 4}, "bonds_of_the_added_Ce": {"O": {"mean_number": 7.2, "mean_length_angstrom": 2.33}}, "formation_energy_in_r2scan_ev": {"mean": -0.48, "standard_deviation": 0.84, "sites": 6}}, {"charge": "0", "sites_where_it_is_the_lowest_of_the_charges_tried_somewhere_in_the_gap": 6, "sites_by_unpaired_electrons": {"0": 6}, "bonds_of_the_added_Ce": {"O": {"mean_number": 7.5, "mean_length_angstrom": 2.37}}, "formation_energy_in_r2scan_ev": {"mean": -0.12, "standard_deviation": 0.75, "sites": 6}}, {"charge": "−1", "sites_by_where_its_carriers_lie": {"on or beside the defect": 6}, "sites_where_it_is_the_lowest_of_the_charges_tried_somewhere_in_the_gap": 6, "sites_by_unpaired_electrons": {"1": 6}, "sites_by_element_with_most_spin": {"Ce": 6}, "spin_on_the_added_Ce_where_the_state_has_unpaired_electrons": {"mean": 0.96, "standard_deviation": 0.05, "sites": 6}, "bonds_of_the_added_Ce": {"O": {"mean_number": 7.7, "mean_length_angstrom": 2.45}}, "formation_energy_in_r2scan_ev": {"mean": 2.39, "standard_deviation": 0.83, "sites": 6}}], "film": {"cells": 6, "atoms_in_a_cell": {"O": 72, "Ti": 36}, "atoms_of_all_its_cells_by_number_of_bonds_in_r2scan": {"O": {"2": 92, "3": 292, "4": 48}, "Ti": {"4": 3, "5": 57, "6": 137, "7": 19}}, "density_in_r2scan_rvv10_g_per_cm3": 3.85, "static_dielectric_constant_in_r2scan": 33.0, "electronic_dielectric_constant_in_r2scan": 5.6, "gap_in_hse06_ev": 4.24, "gap_in_r2scan_ev": 2.98, "cells_found_to_trap_one_hole_stably_with_nothing_added_in_hse06": "6 of 6", "level_of_that_hole_above_valence_edge_in_hse06_ev": {"mean": 1.12, "standard_deviation": 0.08, "sites": 6}, "cells_found_to_trap_one_electron_stably_with_nothing_added_in_hse06": "6 of 6", "level_of_that_electron_above_valence_edge_in_hse06_ev": {"mean": 3.54, "standard_deviation": 0.08, "sites": 6}}, "run_times": ["a batch of r²SCAN relaxations in our DFT code, 73 runs (108 atoms): 12 to 5,370 s each on 16 vCPUs (AMD EPYC, Intel Xeon).", "a batch of HSE06 relaxations in our DFT code, 37 runs (108 atoms): 41 to 31,874 s each on 16 vCPUs (AMD EPYC, Intel Xeon).", "a batch of HSE06 single points in our DFT code, 6 runs (108 atoms): 1,720 to 7,174 s each on 16 vCPUs (AMD EPYC)."]}